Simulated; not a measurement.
{"formula": "BiRh2Te3", "space_group": "P-3m1", "property": "relaxed structure and formation energy", "method": {"name": "r²SCAN+rVV10", "program": "our DFT code", "known_error": "On layered crystals in our tests, it missed measured formation enthalpies by 0.08 eV per atom and volumes by 1.9% on average. Its competing phases and elements may have used any of our builds. Put on one zero, their energies agreed within 0.13 meV per atom in nine of ten, but about one magnetic run in fifty ended in another state."}, "notes": ["A learned potential took the relaxation's first steps, and DFT finished it. No distortion of lower symmetry was looked for, except any that an order of spins or orbitals brings, so the crystal may be unstable against one.", "The hull is built from a list of measured and predicted phases of these elements, in the same method. Most of those were relaxed by a learned potential and then loosely by DFT, which in a few left the potential's cell as it was.", "In our tests the cohesive energies of 22 transition metals missed by 0.4 eV per atom on average, and a compound carries its elements' errors in proportion.", "Without spin–orbit coupling, which lowers free atoms of Tl, Pb, Bi and Po, the cohesive energy is too high.", "The states at the Fermi level are averaged over about 0.1 eV.", "A label such as Rh1 counts that element's sites, in the structure's order.", "The formation energy is relative to rhombohedral Bi, fcc Rh and trigonal Te.", "Our list of phases has no other structure of this formula, so none was compared."], "structure": {"cell": {"a": 7.815, "c": 5.549}, "sites": [["Bi", "2d", "1/3", "2/3", 0.2795], ["Rh", "1a", 0, 0, 0], ["Rh", "3e", 0.5, 0, 0], ["Te", "6i", 0.1683, 0.8317, 0.7522]], "relaxed_in": "r²SCAN+rVV10", "before_relaxation": {"source": "a calculated one from the Alexandria database", "space_group": "P-3m1", "cell": {"a": 7.91, "c": 5.59}, "sites": [["Bi", "2d", "1/3", "2/3", 0.2789], ["Rh", "1a", 0, 0, 0], ["Rh", "3e", 0.5, 0, 0], ["Te", "6i", 0.1681, 0.8319, 0.7544]]}}, "values": {"formation_energy_eV_per_atom": -0.398, "energy_above_hull_meV_per_atom": 61, "cohesive_energy_eV_per_atom": 4.01, "band_gap_eV": 0.0, "states_at_fermi_level_per_eV_per_atom": 0.19, "unenhanced_sommerfeld_coefficient_mJ_per_K2_per_mol_of_atoms": 0.45, "density_g_per_cm3": 9.02, "volume_Å3_per_atom": 24.46, "magnetic_order": "none", "formation_energy_with_spin_orbit_eV_per_atom": -0.382, "band_gap_with_spin_orbit_eV": 0.0, "states_at_fermi_level_with_spin_orbit_per_eV_per_atom": 0.23, "dimensions_of_bonding": 2, "is_polar": false, "nearest_neighbours_Å": {"Rh–Te": 2.63, "Bi–Rh": 2.74}, "neighbours": {"Bi": "3 Rh at 2.74 Å and 3 Te at 3.45 Å [3 more Te at 3.68 Å]", "Rh1": "6 Te at 2.66 Å [RhTe₆ octahedron, angles 84 to 96°]", "Rh2": "4 Te at 2.63 Å and 2 Bi at 2.74 Å", "Te": "3 Rh (2 at 2.63 and 1 at 2.66 Å) and 1 Bi at 3.45 Å"}, "shortest_distances_of_other_pairs_Å": {"Rh–Rh": 3.91}, "lowest_mixture_of_other_formulas": [{"formula": "RhTe2", "space_group": "C2/m", "share_of_atoms": 0.5, "formation_energy_eV_per_atom": -0.479, "structure_is_by_analogy": true}, {"formula": "BiRhTe", "space_group": "P2_13", "share_of_atoms": 0.5, "formation_energy_eV_per_atom": -0.438, "structure_is_from": "the Materials Project"}], "energy_above_that_mixture_meV_per_atom": 61}, "notes_on_the_results": {"notes": ["The values with spin–orbit coupling rest on a further run, with no atom moved. All the others leave it out. In our tests on six compounds, our DFT code and VASP differed by 0.01 eV per atom on average in the coupling's effect on the formation energy. The coupling's change in the states at the Fermi level is only rough, above all near a band's edge, since its tetrahedra aren't corrected for the bands' curvature. The states vary steeply with energy near the Fermi level, so their average can be far from the density at that level itself.", "Through its 3 Te, Bi shares edges with 3 Rh, and corners with 3 Rh. Through its 6 Te, Rh1 shares edges with 6 Rh, and corners with 6 Bi. Through its 4 Te, Rh2 shares edges with 2 Bi and 2 Rh, and corners with 4 Rh (Rh–Te–Rh 96°).", "The strongest bonds, judged by their lengths, form layers, and the shortest contact between those is Bi–Te at 3.45 Å. The longer bonds between the layers would make it count as three-dimensional if all were about 0.1 Å shorter, so calling it layered says little about how firmly the layers hold.", "The RhTe₂ in the mixture lies 24 meV per atom below a measured form, which is in space group Pa-3 (COD 4124648).", "No lower state came from starting with parallel spins.", "It has no gap, as the valence and conduction bands overlap, by at least 0.34 eV.", "With spin–orbit coupling it has no gap, as the valence and conduction bands overlap by at least 0.18 eV. Without it there is none, as they overlap by at least 0.34 eV. The two overlaps come from different k-points, so a change in them needn't all be the coupling's."]}, "run_times": {"relaxation_and_ground_state": ["The learned potential PET-MAD, first guess at the structure, which DFT may not use (12 atoms): 13 s on 4 vCPUs (AMD EPYC).", "Our DFT code, r²SCAN+rVV10 single point, 2 runs (12 atoms): 14 s (36 k-points, spin-polarised) and 17 s (144 k-points, light settings) on 4 vCPUs (Intel Xeon).", "Our DFT code, r²SCAN+rVV10 single point, 2 runs (12 atoms, 144 k-points, spin-polarised, light settings): 4 to 6 s each on 16 vCPUs (AMD EPYC).", "Our DFT code, r²SCAN+rVV10 relaxation, 2 runs (12 atoms): 9 s (432 k-points, 4 steps) and 10 s (175 k-points, 7 steps) on 16 vCPUs (AMD EPYC).", "Our DFT code, r²SCAN+rVV10 single point with band energies, 4 runs (12 atoms, 175 k-points): from 7 s (bands at 44 k-points) to 23 s (bands at 329 k-points) on 16 vCPUs (AMD EPYC), summing to 52 s.", "Our DFT code, r²SCAN+rVV10 single point with density of states (12 atoms, 72 k-points, 576-point k-mesh for the density of states): 10 s on 16 vCPUs (Intel Xeon).", "Our DFT code, r²SCAN+rVV10+SOC single point with density of states (12 atoms, 72 k-points, 576-point k-mesh for the density of states): 16 s on 16 vCPUs (AMD EPYC).", "Our DFT code, r²SCAN+rVV10+SOC single point with band energies (12 atoms, 72 k-points, bands at 12 k-points): 10 s on 16 vCPUs (AMD EPYC).", "Together these used 34 vCPU-minutes."]}}